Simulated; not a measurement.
{"series": "Loss of X from SeX as a radical, in the gas", "what_changes": "the ligand X", "about": "These values are gathered from the members' own records, and the series may have further members that aren't given here. A pair of members is compared in the methods that have both. The methods disagree on it if two put it in opposite orders, each by more than any stated margin, and it's otherwise too close to tell if one is within that margin. Signs are counted likewise. A percentage is null where the mean size is within the margin. Agreement between methods doesn't show that they're right.", "quantities": [{"quantity": "the reaction's enthalpy at 298 K, in kJ/mol", "methods_and_checks": ["Single points, in Gaussian bases, on PBE0-D3(BJ) structures, with shared vibrational and spin–orbit terms. CCSD(T) is in a triple-zeta basis, with MP2's correction to quadruple zeta. A member may never have been made. The check that follows covers only the members that are marked as within it. On 36 measured main-group bond enthalpies (nearly all to H, halogens or alkyls, and none of them to Ga or In), ωB97M-V is off by a mean of 10 kJ/mol (3.1%), and passes the marks that were set beforehand."], "members": [{"member": "SeH (X = H)", "note": "It's within the check.", "ωB97M-V": 312.3, "PBE0-D3(BJ)": 310.5, "r²SCAN-D4": 317.5, "ωB97M(2)": 313.8, "CCSD(T)": 311.1}, {"member": "SeMe (X = Me)", "note": "It's within the check.", "ωB97M-V": 264.2, "PBE0-D3(BJ)": 268.3, "r²SCAN-D4": 256.4, "ωB97M(2)": 267.8, "CCSD(T)": 257.7}, {"member": "SeF (X = F)", "note": "It's within the check.", "ωB97M-V": 333.8, "PBE0-D3(BJ)": 329.6, "r²SCAN-D4": 338.4, "ωB97M(2)": 332.4, "CCSD(T)": 318.8}, {"member": "SeCl (X = Cl)", "note": "It's within the check.", "ωB97M-V": 264.6, "PBE0-D3(BJ)": 273.9, "r²SCAN-D4": 276.3, "ωB97M(2)": 261.6, "CCSD(T)": 249.9}, {"member": "SeBr (X = Br)", "note": "It's within the check.", "ωB97M-V": 215.1, "PBE0-D3(BJ)": 235.9, "r²SCAN-D4": 239.5, "ωB97M(2)": 222.8, "CCSD(T)": 214.2}, {"member": "SeI (X = I)", "note": "It's within the check. SeI has a degenerate ground state, whose spin–orbit lowering (about 15 kJ/mol to first order) is treated only roughly, and may be missed in part or wholly. Every method shares that error. Se has a degenerate ground state, whose spin–orbit lowering (about 12 kJ/mol to first order) is treated only roughly, and may be missed in part or wholly. Every method shares that error.", "ωB97M-V": 177.0, "PBE0-D3(BJ)": 202.9, "r²SCAN-D4": 204.3, "ωB97M(2)": 188.7, "CCSD(T)": 182.6}, {"member": "Se(NMe2) (X = NMe2, dimethylamido)", "ωB97M-V": 238.3, "PBE0-D3(BJ)": 245.2, "r²SCAN-D4": 238.7, "ωB97M(2)": 250.6, "CCSD(T)": 238.4}, {"member": "Se(OH) (X = OH, hydroxo)", "ωB97M-V": 273.3, "PBE0-D3(BJ)": 274.5, "r²SCAN-D4": 276.7, "ωB97M(2)": 279.2, "CCSD(T)": 265.5}], "agreement": {"margin": 4.0, "all methods": {"on_each_member's_sign": {"agree": 8, "disagree": 0}, "on_each_pair's_order": {"agree": 25, "disagree": 1, "too_close_to_tell": 2}}, "PBE0-D3(BJ) against ωB97M-V": {"on_each_member's_sign": {"agree": 8, "disagree": 0}, "on_each_pair's_order": {"agree": 26, "disagree": 0, "too_close_to_tell": 2}, "mean_difference": 7.77, "mean_absolute_difference_as_percent_of_the_mean_size": 3.6, "mean_absolute_difference_in_changes_between_members_as_percent_of_their_mean_size": 20.8}, "r²SCAN-D4 against ωB97M-V": {"on_each_member's_sign": {"agree": 8, "disagree": 0}, "on_each_pair's_order": {"agree": 25, "disagree": 0, "too_close_to_tell": 3}, "mean_difference": 8.65, "mean_absolute_difference_as_percent_of_the_mean_size": 4.1, "mean_absolute_difference_in_changes_between_members_as_percent_of_their_mean_size": 23.2}, "ωB97M(2) against ωB97M-V": {"on_each_member's_sign": {"agree": 8, "disagree": 0}, "on_each_pair's_order": {"agree": 27, "disagree": 0, "too_close_to_tell": 1}, "mean_difference": 4.79, "mean_absolute_difference_as_percent_of_the_mean_size": 2.3, "mean_absolute_difference_in_changes_between_members_as_percent_of_their_mean_size": 11.5}, "CCSD(T) against ωB97M-V": {"on_each_member's_sign": {"agree": 8, "disagree": 0}, "on_each_pair's_order": {"agree": 27, "disagree": 0, "too_close_to_tell": 1}, "mean_difference": -5.05, "mean_absolute_difference_as_percent_of_the_mean_size": 2.5, "mean_absolute_difference_in_changes_between_members_as_percent_of_their_mean_size": 14.5}}}, {"quantity": "the length of the bond that breaks, in Å", "methods_and_checks": ["Relaxed in PBE0-D3(BJ), in the DFT code. On 33 measured gas-phase bond lengths, PBE0-D3(BJ) is off by a mean of 0.009 Å (0.5%), and passes the marks that were set beforehand."], "members": [{"member": "SeH (X = H)", "PBE0-D3(BJ)": 1.468}, {"member": "SeMe (X = Me)", "PBE0-D3(BJ)": 1.932}, {"member": "SeF (X = F)", "PBE0-D3(BJ)": 1.737}, {"member": "SeCl (X = Cl)", "PBE0-D3(BJ)": 2.117}, {"member": "SeBr (X = Br)", "PBE0-D3(BJ)": 2.261}, {"member": "SeI (X = I)", "PBE0-D3(BJ)": 2.44}, {"member": "Se(NMe2) (X = NMe2, dimethylamido)", "PBE0-D3(BJ)": 1.782}, {"member": "Se(OH) (X = OH, hydroxo)", "PBE0-D3(BJ)": 1.774}]}]}